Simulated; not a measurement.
{"formula": "Y2GeCl2", "space_group": "R-3m", "property": "band gap", "method": {"name": "HSE06, without phonons or spin–orbit coupling, but for the values that name the coupling", "program": "dft", "known_error": "In our tests on 27 semiconductors to which it gave under 1 eV, HSE06 missed the measured gap by 0.2 eV on average."}, "notes": ["Coordinates of k are in the reciprocal axes of the conventional cell."], "values": {"band_gap_eV": 0.49, "gap_type": "indirect", "valence_top_at": "Γ", "conduction_bottom_at": "zone-boundary point k = (0, 0.5, 1)", "least_direct_gap_eV": 1.03, "least_direct_gap_at": "zone-boundary point k = (0, 0.5, 1)", "band_gap_with_spin_orbit_eV": 0.44}, "structure": {"cell": {"a": 4.06, "c": 27.629}, "sites": [["Y", "6c", 0, 0, 0.3917], ["Ge", "3a", 0, 0, 0], ["Cl", "6c", 0, 0, 0.2186]], "relaxed_in": "r²SCAN+rVV10", "starting_structure": "a calculated one, made by putting other elements into a structure from the Materials Project or the Crystallography Open Database and relaxing it with the learned potential PET-OMat"}, "ground_state": {"method": "r²SCAN+rVV10", "program": "dft", "energy_above_hull_meV_per_atom": 0, "band_gap_eV": 0.27, "magnetic_order": "none"}, "notes_on_the_results": {"notes": ["The gap with spin–orbit coupling is HSE06's, less the 0.05 eV that the coupling takes from the gap in r²SCAN on this structure."]}, "run_times": {"this_property": ["HSE06 single point with band energies (5 atoms, 121 k-points, bands at 3 k-points): 18 s on 16 vCPUs (Intel Xeon).", "r²SCAN single point, 2 runs (5 atoms): 6 s (100 k-points) and 6 s (392 k-points) on 4 vCPUs (Intel Xeon).", "r²SCAN single point with band energies, 2 runs (5 atoms, 242 k-points): 5 s (bands at 104 k-points) and 6 s (bands at 21 k-points) on 4 vCPUs.", "r²SCAN+SOC single point with band energies (5 atoms, 121 k-points, with a search for the band edges over many further k-points): 7 s on 16 vCPUs (Intel Xeon).", "Together these used 8.2 vCPU-minutes.", "Of these, the runs added for a study of the band edges with spin–orbit coupling (methods run: r²SCAN, r²SCAN+SOC) used 3.4 vCPU-minutes.", "A calculation may also rest on runs that weren't added for it."]}}